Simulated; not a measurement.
{"formula": "MoCo8", "space_group": "I4/mmm", "property": "relaxed structure and formation energy", "method": {"name": "r²SCAN", "program": "dft", "known_error": "On magnetic metals in our tests, it missed measured formation enthalpies by 0.08 eV per atom and volumes by 2% on average. Its competing phases and elements may have used any of our builds. Put on one zero, their energies agreed within 0.13 meV per atom in nine of ten, but about one magnetic run in fifty ended in another state."}, "notes": ["A learned potential took the relaxation's first steps, and DFT finished it. No distortion of lower symmetry was looked for, except any that an order of spins or orbitals brings, so the crystal may be unstable against one.", "The hull is built from a list of measured and predicted phases of these elements, in the same method. Most of those were relaxed by a learned potential and then loosely by DFT, which in a few left the potential's cell as it was.", "In our tests the cohesive energies of 22 transition metals missed by 0.4 eV per atom on average, and a compound carries its elements' errors in proportion.", "The states at the Fermi level are averaged over about 0.1 eV.", "A label such as Co1 counts that element's sites, in the structure's order.", "The formation energy is relative to bcc Mo and ferromagnetic fcc Co (lower in r²SCAN than its usual form).", "Our list of phases has no other structure of this formula, so none was compared.", "r²SCAN puts the magnetic metals Cr, Fe and Co too low in energy beside many of their compounds, so one that has been made can seem unstable, most of all where that element is among its competing phases. In our tests, the formation energies of CoSb, Co₂P, Zr₂Co, HfCo₂, FeGe, FeSi and Cr₃Si lay about 0.1 to 0.2 eV per atom above measured ones, but those of Pt's alloys with Cr or Fe (CrPt₃, FePt, FePt₃ and Fe₃Pt) lay about as far below.", "r²SCAN can give a metal moments that are too large, or that the real one lacks, and can choose the wrong order."], "values": {"formation_energy_eV_per_atom": 0.143, "energy_above_hull_meV_per_atom": 143, "cohesive_energy_eV_per_atom": 4.68, "band_gap_eV": 0.0, "states_at_fermi_level_per_eV_per_atom": 0.98, "unenhanced_sommerfeld_coefficient_mJ_per_K2_per_mol_of_atoms": 2.31, "density_g_per_cm3": 9.24, "volume_Å3_per_atom": 11.33, "magnetic_order": "ferromagnetic", "kind_of_order_is_decided_in_this_method": true, "net_moment_μB_per_formula_unit": 13.17, "dimensions_of_bonding": 3, "is_polar": false, "nearest_neighbours_Å": {"Co–Co": 2.44, "Mo–Co": 2.55}, "neighbours": {"Mo": "12 Co (8 at 2.55 and 4 at 2.56 Å) [cuboctahedron]", "Co1": "10 Co at 2.45 to 2.59 Å and 2 Mo at 2.55 Å [cuboctahedron]", "Co2": "11 Co at 2.44 to 2.54 Å and 1 Mo at 2.56 Å [cuboctahedron]"}, "shortest_distances_of_other_pairs_Å": {"Mo–Mo": 3.56}, "lowest_mixture_of_other_formulas": [{"formula": "Co", "share_of_atoms": 0.889}, {"formula": "Mo", "share_of_atoms": 0.111}], "energy_above_that_mixture_meV_per_atom": 143}, "structure": {"cell": {"a": 7.566, "c": 3.562}, "sites": [["Mo", "2a", 0, 0, 0], ["Co", "8h", 0.3289, 0.3289, 0], ["Co", "8i", 0.3388, 0, 0]], "relaxed_in": "r²SCAN", "before_relaxation": {"source": "a calculated one from the Alexandria database", "space_group": "I4/mmm", "cell": {"a": 7.556, "c": 3.547}, "sites": [["Mo", "2a", 0, 0, 0], ["Co", "8h", 0.3293, 0.3293, 0], ["Co", "8i", 0.3374, 0, 0]]}}, "run_times": {"relaxation_and_ground_state": ["The learned potential PET-OMat, first guess at the structure, which DFT may not use (9 atoms): 10 s on 4 vCPUs (AMD EPYC).", "r²SCAN single point, 6 runs (9 atoms): from 5 s (81 k-points, spin-polarised) to 47 s (1,029 k-points, spin-polarised) on 4 vCPUs, summing to 1.9 min.", "r²SCAN single point, 9 runs (spin-polarised): from 9 s (9 atoms, 648 k-points, light settings) to 71 s (36 atoms, 160 k-points, light settings) on 16 vCPUs, summing to 3.4 min.", "r²SCAN relaxation (9 atoms, 375 k-points, spin-polarised, 5 steps): 61 s on 4 vCPUs (Intel Xeon Platinum 8124M).", "r²SCAN relaxation, 4 runs (spin-polarised): from 10 s (18 atoms, 180 k-points, 2 steps) to 90 s (36 atoms, 96 k-points, 9 steps) on 16 vCPUs, summing to 2.3 min.", "r²SCAN single point with band energies (9 atoms, 1,029 k-points, bands at 229 k-points, spin-polarised): 54 s on 4 vCPUs (AMD EPYC).", "Together these used 1.8 vCPU-hours."]}}